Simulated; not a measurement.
{"formula": "ZrFeCoGe2", "space_group": "I-4m2", "property": "orbital make-up of the electronic states", "method": {"name": "r²SCAN, with Löwdin's projections of the states", "program": "our DFT code", "known_error": "In our tests on 61 crystals, our DFT code and VASP agreed within 0.05 eV on a centre and 1 point on a share nine times in ten, but another choice of orbitals often changes a share by 10 to 60% of itself, and typically moves a centre by 0.1 eV, or by 0.3 for an early metal's d and 0.7 for a metal's p."}, "notes": ["Our DFT code projects the states on free atoms' orbitals, made orthogonal by Löwdin's method, and our own script averages over energy, so counts and shares are approximate.", "A shell's centre is the mean energy of the middle 80% of its filled states, over all its element's atoms, and its marks are the means around their 10% and 90% points. Its count includes its share of the bonds, so a formally empty shell has one too.", "Energies are from the Fermi level, and states are counted down to −12 eV, or −17 for Zr 4d, Ge 4s and Ge 4p. A shell may have gaps between its marks, so its centre is a mean and needn't be a level. Weight in a distant band can pull a mark far out, and the centre too.", "Densities of states are of both spins, and are converged to about 5%, except beside narrow peaks and in dips. Those at the Fermi level are averaged over about 0.1 eV, so beside a steep edge they take in its tail.", "The rest of the states lies in shells that aren't named, such as most elements' outer s, or in no orbital, as between the atoms. Most metals' empty p shells aren't projected on, so their neighbours' counts and shares take in part of that weight.", "The remaining notes are on the crystal's structure and ground state.", "r²SCAN puts the magnetic metals Cr, Fe and Co too low in energy beside many of their compounds, so one that has been made can seem unstable, most of all where that element is among its competing phases.", "r²SCAN can give a metal moments that are too large, or that the real one lacks, and can choose the wrong order."], "values": {"filled_shells": {"Zr 4d": {"electrons_per_atom": 3.2, "centre_eV": -2.58, "lower_mark_eV": -7.2, "upper_mark_eV": -0.5}, "Fe 3d": {"electrons_per_atom": 6.7, "centre_eV": -3.22, "lower_mark_eV": -5.0, "upper_mark_eV": -1.0}, "Co 3d": {"electrons_per_atom": 7.9, "centre_eV": -2.47, "lower_mark_eV": -4.3, "upper_mark_eV": -0.8}, "Ge 4s": {"electrons_per_atom": 1.3, "centre_eV": -10.04, "lower_mark_eV": -11.8, "upper_mark_eV": -5.6}, "Ge 4p": {"electrons_per_atom": 3.2, "centre_eV": -4.17, "lower_mark_eV": -7.3, "upper_mark_eV": -1.6}}, "states_at_the_fermi_level_per_eV_per_atom": 0.42, "mean_states_per_eV_per_atom_in_ranges_from_the_fermi_level": {"−1.5 to 0 eV": 0.63, "−0.3 to 0 eV": 0.34, "0 to 0.3 eV": 0.63, "0 to 1.5 eV": 0.72}, "shares_at_the_fermi_level_percent": {"Co 3d": 31, "Fe 3d": 30, "Zr 4d": 24, "Ge 4p": 10, "Ge 4s": 1, "the rest": 4}, "states_at_the_fermi_level_per_eV_per_atom_of_its_element": {"Zr 4d": 0.51, "Fe 3d": 0.63, "Co 3d": 0.64, "Ge 4s": 0.013, "Ge 4p": 0.1}}, "structure": {"cell": {"a": 3.764, "c": 10.661}, "sites": [["Zr", "2a", 0, 0, 0], ["Fe", "2c", 0, 0.5, 0.25], ["Co", "2d", 0, 0.5, 0.75], ["Ge", "4e", 0, 0, 0.3873]], "relaxed_in": "r²SCAN", "starting_structure": "a calculated one from the Alexandria database"}, "ground_state": {"method": "r²SCAN", "program": "our DFT code", "energy_above_hull_meV_per_atom": 124, "magnetic_order": "antiferromagnetic"}, "notes_on_the_results": {"notes": ["Within 1.5 eV of the Fermi level the density of states, per eV and atom and averaged over about 0.1 eV, is highest (1.16) at +0.35 eV. It stays above half of that from +0.12 to +1.18 eV. Within 1.5 eV of the Fermi level it is lowest (0.33) at −0.20 eV."]}, "run_times": {"this_property": ["Our DFT code, r²SCAN single point with density of states (10 atoms, 400 k-points, 2,268-point k-mesh for the density of states, spin-polarised): 51 s on 16 vCPUs (AMD EPYC)."]}}